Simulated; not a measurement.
{"property": "core-level binding energies and their shifts (XPS)", "surface": "amorphous SiO₂ with 4.1 OH per nm²", "species": "What this step leaves on the surface.", "step": "Later ligand exchange, on amorphous SiO₂ with 4.1 OH per nm²: first AlMe₃ monomer binds at O–H and loses Me as CH₄; and in this step the grafted group loses Me as CH₄ to another O–H", "equation": "O–H* + O–AlMe₂* → (O)₂AlMe* + CH₄", "notation": "A star marks what is bound to the surface. The atoms before a grafted atom count the surface's hydrogens that its ligands have taken, and it may be bonded to more. Me is methyl.", "molecules": ["AlMe₃, trimethylaluminium (TMA)", "CH₄, methane"], "structure_from": "r²SCAN+rVV10 in our DFT code relaxed it, after a search with a learned potential. In that functional the step's energy is -0.65 eV, where a negative one is downhill. That doesn't show that the step occurs, and the product may have lower forms.", "series": ["Core levels after a step on several surfaces: first AlMe₃ monomer binds at X–H and loses Me as CH₄; and in this step the grafted group loses Me as CH₄ to another X–H, changing the surface", "Core levels after a step on amorphous SiO₂ with 4.1 OH per nm²: first MMe₃ binds at O–H and loses Me as CH₄; and in this step the grafted group loses Me as CH₄ to another O–H, changing the central atom M", "Core levels after a step on amorphous SiO₂ with 4.1 OH per nm²: first AlL₃ binds at O–H and loses L as HL; and in this step the grafted group loses L as HL to another O–H, changing the ligand L", "Core levels after a step on amorphous SiO₂ with 4.1 OH per nm²: first a precursor of Al binds at O–H and loses Me as CH₄; and in this step the grafted group loses Me as CH₄ to another O–H, changing the rest of the precursor", "Core levels after a step on amorphous SiO₂ with 4.1 OH per nm²: AlMe₃ monomer loses one Me after another, the first as it arrives from the gas, changing the number of ligands already lost"], "slab": "The slab was cut from a glass that the learned potential PET-MAD-S 1.6 quenched from the melt, and that r²SCAN+rVV10 relaxed to zero stress. Its lower part is held, and the cut bonds there are capped with H or OH. That potential chose which silanols to condense, and annealed the top, and r²SCAN+rVV10 then chose among several forms. Here its cell has 60 O, 29 Si, 13 H, Al and C in all, on 1.45 nm², which makes 0.69 of the added species per nm². This is one patch of 1.5 nm² of one glass, whose sites differ from each other and from other patches'. It has strained small rings, and hollows about 5 Å deep. The clean face is metastable, as a rearranged form of a slab of 101 atoms lies about 1.6 eV lower in r²SCAN+rVV10.", "definition": "A binding energy is the energy that takes one electron out of that atom's core shell, with the other electrons relaxed and the nuclei held, as in the main line of an X-ray photoelectron spectrum (XPS). It counts from the clean face's vacuum level, with the substrate's own lines held where they are on the clean face, as spectra are aligned in practice. A measured spectrum counts from the sample's Fermi level, and so lies several eV lower, so it's the distances between the lines here, the substrate's included, that compare with one. A shift is this line less the other, so that a positive one is a higher binding energy. Its initial-state part is the change in the depth of the shell's Kohn–Sham level without a hole, and its final-state part is the rest, which is negative where the hole is better screened. Satellites, multiplets and vibrations are left out.", "method": "Plane-wave PAW DFT in VASP 6.6.1, in r²SCAN, HSE06 and PBEsol, all on that one structure, with a cutoff of 450 eV, real-space projectors, Gaussian smearing of 0.05 eV, the Γ point, and the Coulomb kernel cut off across the vacuum. The PAW files are O, Si_GW, H, Al_GW and C. Each energy is the difference of two self-consistent total energies, with and without the hole (ΔSCF). The hole is spherical and has no spin, and the rest of the core is frozen. The runs have no spin. The electron leaves the slab. Our own classical correction turns the thin slab, with a hole in every cell, into a thick solid with one hole. It treats the hole as a charge in a layered dielectric (after Komsa and Pasquarello, Phys. Rev. Lett. 110, 095505, 2013), whose permittivity is the slab's own answer to a field in r²SCAN. With a hole the bands' fillings are held, with few or no empty bands, so VASP's warnings of too few bands and of their order are expected. The energy is minimised until a step gains under 3 meV, or for at most 16 steps (twice, if those still gain over 30), in PBEsol from the ground state's orbitals, and then in each other functional from the last one's. That aims at the state which grows out of the ground state, though where the hole pulls an empty level down, electrons can drift into it. Charges are Bader's, from critic2, and count the hole's own. They're only a rough guide to a shift, since a hole makes its atom's basin swell, and the border between two atoms of one element moves easily. So a species' gain of Bader electrons overstates what the hole draws from the slab, most of all where its atom is bonded to the surface. A bond here is a distance within about 0.4 Å of the sum of two covalent radii. For H that is 0.3 Å, so a line's fragment may be named without an H that bridges to the surface.", "scale": "The calculation gives only differences, so each functional is made to match one measured line of each element, which no shift depends on: Al 2p3/2 at 72.7 eV from the Fermi level in aluminium (as given by Preobrajenski et al., 2021), with HSE06 made to match r²SCAN on AlCl3 gas instead; C 1s at 290.84 eV in CH4 gas (as given by Wang and Chong, 2025); O 1s at 539.9 eV in H2O gas (as given by Ozaki et al., 2016); Si 2p3/2 at 107.1 eV in SiH4 gas (our estimate from the 107.3 eV that Ozaki et al., 2016 give for Si 2p, which we take for the doublet's centre). ", "known_errors": "Our lab check was on OH, water and small molecules on oxides, half of them on TiO₂. r²SCAN missed 14 measured shifts between two lines of one element in one sample by 0.30 eV on average, or 11% of their mean size (HSE06 by 0.31 eV and PBEsol by 0.29 eV), and by 1.1 at most, and had the right sign in 14 of the 14 of 0.2 eV or more. It missed 4 distances between lines of unlike elements by 0.34 eV on average, or 0.16% (HSE06 by 0.26 eV and PBEsol by 0.53 eV), and by 0.5 at most. That met our own marks. It had no case like this one, with such a species on this sort of substrate, so these values' errors may be larger. The scale of Al is set in a metallic crystal, and carries over to other materials less well. On such scales r²SCAN's binding energies of gases were off from measurements by -0.1 to +0.1 eV for Sn, -1.2 to -0.3 eV for Ti, -1.1 to -0.3 eV for Cr, +0.3 to +0.4 eV for Fe and +0.2 to +0.9 eV for Co (at most 0.3%), and no other element was tested. A distance between such a line and another element's has that error too, and shifts between like compounds should be surer. On the molecules by which we chose the PAW files, r²SCAN's shifts differed on average from those of all-electron PySCF, whose whole core relaxes, by 0.15 eV for Al (6%; 6 molecules; 0.09 eV in the final-state part alone), 0.05 eV for C (1%; 10 molecules; 0.03 eV in the final-state part alone), 0.03 eV for O (2%; 8 molecules; 0.05 eV in the final-state part alone) and 0.18 eV for Si (7%; 6 molecules; 0.11 eV in the final-state part alone). In tests on a few insulators and semiconductors, a line moved by 0.03 eV on average and 0.16 at most with the holes twice as far apart, at the same coverage (21 holes, in PBEsol); by 0.03 eV on average and 0.10 at most with a thicker slab (9 holes, in PBEsol); by 0.01 eV on average and 0.08 at most with a finer k-mesh (15 holes, in PBEsol); by 0.03 eV on average and 0.13 at most with a cutoff of 600 eV and exact projectors (9 holes, in r²SCAN). Between our thin slabs of one compound, the distance of the substrate's own lines from each other varies by up to about 0.4 eV (0.7 in SrTiO₃). No shift of a surface species from a free molecule was checked against measurements, and such a one also has the error of the face's vacuum level. The lines are for this coverage, and include the field of the species in the other cells. In three PBEsol tests outside metals, a quarter of the coverage moved a line by 0.14 to 0.37 eV, or 14 to 27% of the species' change to the vacuum level. A line also depends on its structure: bonds 0.02 Å shorter moved one molecule's Hf 4f by 0.22 eV.", "substrate": {"about": "Its own lines are of a hole on one atom near the clean slab's middle, which is only 5 Å under its outermost atoms, moved by their initial-state shifts to the mean of that element's atoms there.", "binding_energy_eV": {"Si 2p3/2": {"r²SCAN": 108.86, "HSE06": 108.91, "PBEsol": 108.59}, "O 1s": {"r²SCAN": 538.2, "HSE06": 538.17, "PBEsol": 538.16}}, "standard_deviation_of_those_atoms'_levels_in_r²SCAN_eV": {"Si": 0.18, "O": 0.16}, "electronic_permittivity_in_the_slab's_middle_in_r²SCAN": 2.3, "change_of_the_vacuum_level_from_the_clean_face's_in_r²SCAN_eV": -0.32}, "lines": [{"line": "Al 2p3/2", "atom": "Al1", "which_is": "Al in CH3Al, bonded to C, and to 2 O of the surface", "atoms_like_it_with_itself": 1, "bond_lengths_ang": {"C": [1.92], "surface O": [1.69, 1.7]}, "height_over_the_clean_face's_outermost_heavy_atom_ang": 0.5, "binding_energy_eV": {"r²SCAN": 80.76, "HSE06": 80.77, "PBEsol": 80.64}, "shifts": [{"from": "free AlMe3's Al bonded to 3 C", "eV": {"r²SCAN": 1.42, "HSE06": 1.47, "PBEsol": 1.32}, "initial-state_part_in_r²SCAN_eV": 1.78, "final-state_part_in_r²SCAN_eV": -0.36}], "in_r²SCAN": {"bader_charge_without_and_with_the_hole_e": [2.37, 2.64], "species'_gain_of_bader_electrons_with_the_hole": 0.34, "correction_for_the_hole's_images_already_included_eV": 2.43}}, {"line": "C 1s", "atom": "C2", "which_is": "C in CH3Al, bonded to 3 H and Al", "atoms_like_it_with_itself": 1, "bond_lengths_ang": {"H": [1.09, 1.09, 1.09], "Al": [1.92]}, "height_over_the_clean_face's_outermost_heavy_atom_ang": 2.0, "binding_energy_eV": {"r²SCAN": 290.13, "HSE06": 290.19, "PBEsol": 290.22}, "shifts": [{"from": "free AlMe3's C bonded to 3 H and Al", "eV": {"r²SCAN": 0.68, "HSE06": 0.72, "PBEsol": 0.68}, "initial-state_part_in_r²SCAN_eV": 1.11, "final-state_part_in_r²SCAN_eV": -0.43}], "in_r²SCAN": {"bader_charge_without_and_with_the_hole_e": [-0.76, -1.4], "species'_gain_of_bader_electrons_with_the_hole": 0.11, "correction_for_the_hole's_images_already_included_eV": 2.58}}, {"line": "O 1s", "atom": "O3", "which_is": "surface O bonded to Si, and to Al of the species", "atoms_like_it_with_itself": 2, "bond_lengths_ang": {"Si": [1.59], "species Al": [1.69]}, "height_over_the_clean_face's_outermost_heavy_atom_ang": 0.0, "binding_energy_eV": {"r²SCAN": 537.7, "HSE06": 537.67, "PBEsol": 537.73}, "shifts": [{"from": "the substrate's own line", "eV": {"r²SCAN": -0.51, "HSE06": -0.5, "PBEsol": -0.43}, "initial-state_part_in_r²SCAN_eV": -0.63, "final-state_part_in_r²SCAN_eV": 0.12}], "in_r²SCAN": {"bader_charge_without_and_with_the_hole_e": [-1.62, -0.88], "range_of_the_like_atoms'_initial-state_shifts_from_this_one_eV": [0.0, 0.15], "correction_for_the_hole's_images_already_included_eV": 2.34}}], "agreement_of_the_functionals": {"shifts_whose_sign_they_agree_on": 3, "shifts_whose_sign_they_disagree_on": 0, "their_mean_span": "0.09 eV, or 10% of the shifts' mean size"}, "clean_face's_top_atoms'_binding_energies_in_r²SCAN_eV": ["O bonded to H and Si, 0.0 Å deep: 537.80", "O bonded to H and Si, 0.4 Å deep: 538.92", "O bonded to 2 Si, 2.8 Å deep: 538.15"], "structure": {"about": "In Å, with z along the outward normal. The atoms with lines are numbered, and the rest of the species and the slab's nearest atoms follow.", "cell_ang": [[12.048, 0.0, 0.0], [-0.184, 12.041, 0.0], [0.0, 0.0, 24.0]], "atoms": ["Al1 0.00 0.00 0.00", "C2 -0.91 0.71 1.53", "O3 0.00 -1.63 -0.46", "H -1.85 0.19 1.72", "H -0.29 0.60 2.43", "H -1.11 1.77 1.40", "Si 0.13 -2.51 -1.78", "O 1.04 0.87 -1.02", "O -1.03 -3.62 -1.76", "O -0.12 -1.56 -3.11", "O 1.52 -3.37 -1.79", "Si 0.97 2.19 -1.94", "H 3.01 0.63 -0.73", "O -0.16 3.14 -1.31"]}, "run_times": ["the ground state of a slab in VASP, in PBEsol and then r²SCAN and then HSE06, with its answer to a field (104 atoms): 1,310 s on 16 vCPUs (AMD EPYC).", "a core hole of a slab in VASP, in PBEsol and then r²SCAN and then HSE06, 3 runs (104 atoms): 487 to 643 s each on 16 vCPUs (AMD EPYC)."]}